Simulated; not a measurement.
{"step": "HCHO* → HCO* + H*", "face": "Cu(111)", "about": "Part of a network of reactions for the thermal atomic layer deposition of Cu on itself. The slab was cut from the crystal at rev-vdW-DF2's lattice (a = 3.608 Å), and is 6.2 Å thick, with its lowest 50% of atoms held. In rev-vdW-DF2's tests of this slab with Cl, CO and an adatom, a finer k-mesh than the energies' moved an energy of adsorption by up to 0.02 eV (1.4%), a wider cell (where the site was the same) by 0.03 eV (2.2%), and more held layers by 0.04 eV (3.0%), where the percentages are of those energies' mean size.", "method": "Plane-wave PAW DFT in our DFT code. rev-vdW-DF2 made the structures and vibrations, from starts that learned potentials proposed, and r²SCAN+rVV10, optB88-vdW and RPBE are single points on those structures. optB88-vdW is close kin to rev-vdW-DF2, so their agreement shows little, and RPBE has no dispersion, so it binds large fragments too weakly. A star marks what is adsorbed. Each fragment is alone in its cell on a clean face, where a film that grows is crowded and rough. Energies are electronic, with no zero-point energy unless they say so. The slab is Cu64, with its lowest 32 atoms held, in a cell of 0.90 nm² by 22.5 Å, with a dipole correction. Its k-mesh is 2×2 shifted for structures and 4×4 shifted for energies, which are extrapolated from a Gaussian smearing of 0.2 eV. Each energy had a search for lower electronic states. rev-vdW-DF2's also tested for a magnet, and the other methods have spin only where it found one. Wavenumbers are with the slab held still, so by the reduced mass the stretch of a bond to one of its atoms is too low, by up to about half where that atom is much the lighter. Reactants and products are each at their lowest found, and apart, from runs that aren't among those timed here. Free molecules and solids were relaxed in rev-vdW-DF2 too, in cells and meshes of their own, and each method has one cutoff for them and the slab. Atoms count as bonded within 1.22 times the sum of their covalent radii plus 0.1 Å, and hollows of different stacking aren't told apart.", "search": "The learned potential PET-MAD began 18 scans and 40 guesses with the bonds half made, and refined the lowest, which it also tried at 24 other places. Another learned potential climbed from 32 copies of the lowest tops. DFT tried 2 of the lowest paths, and a lower one may exist. Moves between sites and conformers are taken to be faster than the step. One calculator jumped between all these structures, which is the likely cause of any warning on its trajectory's energy.", "known_errors": ["Against 15 barriers of small molecules on Ru, Rh, Ir and NiAl, derived from measurements (three are those of functionals that match molecular beams, one of them RPBE), the mean absolute error was 0.41 eV (46% of the mean size) in rev-vdW-DF2, 0.50 (55%) in r²SCAN+rVV10, 0.35 (39%) in optB88-vdW and 0.16 (18%) in RPBE. On average rev-vdW-DF2 put the 7 from the gas 0.56 eV (77%) too low, the 5 splittings on the surface 0.29 eV (31%) too low and the 3 recombinations 0.28 eV (22%) too high. In rev-vdW-DF2, 29 differences between them of over 0.2 eV (0.87 on average) were 58% off, and 86% had the right sign. So rev-vdW-DF2 missed our pass mark (0.2 eV and 25%, with differences under 50% off and 85% right in sign). RPBE met it. Trends between faces are barely tested. No measured case had a halogen, a precursor or a large ligand, or was on Mo or a silicide.", "A random 162 steps were searched again on PET-MAD alone, about three times as hard and from another seed. In rev-vdW-DF2 its top was over 0.1 eV lower (about 14% of a typical barrier) in 24, and that much higher in 11. Only 10 of the lower ones were converged saddles that lead to the products, and those were at most 0.5 eV lower.", "As a test of the program alone, VASP made r²SCAN+rVV10 single points on the same structures for 1099 steps of smaller fragments without spin. Its barriers differed from our DFT code's by a mean 0.004 eV (0.6% of their mean size), and by at most 0.03."], "outcome": "The top is a saddle that was converged on DFT's forces, with a negative curvature along its mode. DFT relaxations from its two sides gave the structures before and after it. Those could stop at 0.05 eV/Å, so either may be a shelf and no true minimum.", "top_above_the_reactants_eV": {"rev-vdW-DF2": 0.75, "r²SCAN+rVV10": 0.76, "optB88-vdW": 0.81, "RPBE": 0.72, "range": "0.09 eV, 12% of their mean size (0.06 eV without RPBE)"}, "top_above_the_free_molecule_eV": {"rev-vdW-DF2": 0.45, "r²SCAN+rVV10": 0.16, "optB88-vdW": 0.52, "RPBE": 1.14, "range": "0.98 eV, 173% of their mean size (0.36 eV without RPBE)", "signs": "agree"}, "reaction_energy_eV": {"rev-vdW-DF2": 0.26, "r²SCAN+rVV10": 0.2, "optB88-vdW": 0.29, "RPBE": 0.2, "range": "0.09 eV, 38% of their mean size (0.09 eV without RPBE)", "signs": "agree"}, "rates": {"about": "By transition-state theory, at kT/h over the highest in free energy of the top and the two sides, with no tunnelling, diffusion or count of equivalent paths. Where two fragments meet, a constant is per site, and is to be multiplied by both coverages. The adsorbate's atoms vibrate harmonically on a rigid slab, with imaginary modes and those under 50 cm⁻¹ raised to that, which understates the entropy of what is loosely bound.", "°C": [200, 300, 400], "forward": {"rev-vdW-DF2_zero_point_change_to_the_top_eV": -0.17, "rev-vdW-DF2_prefactor_over_the_top_at_300_°C_per_s": "1.0e+13", "log10_rate_constant_per_s": {"rev-vdW-DF2": [6.8, 7.9, 8.7], "r²SCAN+rVV10": [6.7, 7.8, 8.7], "optB88-vdW": [6.1, 7.4, 8.3], "RPBE": [7.1, 8.2, 9.0], "range": [1.0, 0.8, 0.7], "range_without_RPBE": [0.7, 0.5, 0.4]}}, "backward": {"rev-vdW-DF2_zero_point_change_to_the_top_eV": -0.04, "rev-vdW-DF2_prefactor_over_the_top_at_300_°C_per_s": "6.9e+12", "log10_rate_constant_per_s": {"rev-vdW-DF2": [7.9, 8.8, 9.5], "r²SCAN+rVV10": [7.2, 8.2, 9.0], "optB88-vdW": [7.6, 8.6, 9.3], "RPBE": [7.6, 8.6, 9.3], "range": [0.7, 0.6, 0.5], "range_without_RPBE": [0.7, 0.6, 0.5]}}, "from_the_gas": {"about": "Of an ideal gas that is trapped at every collision, and then either leaves or takes this step, on 15 sites a nm².", "collisions_per_site_and_s_at_10_Pa": [15000.0, 13000.0, 12000.0], "log10_chance_per_collision": {"rev-vdW-DF2": [-7.3, -6.5, -5.9], "r²SCAN+rVV10": [-4.1, -3.9, -3.7], "optB88-vdW": [-7.9, -7.0, -6.4], "RPBE": [-14.5, -12.5, -11.0], "range": [10.4, 8.6, 7.3], "range_without_RPBE": [3.8, 3.1, 2.7]}}}, "in_rev-vdW-DF2": {"apart": {"HCHO*": "C to 1 Cu; O to 2 Cu", "HCO*": "C to 1 Cu; O to 1 Cu", "H*": "H to 3 Cu"}, "along_the_path": {"before": {"eV_against_the_top_on_the_structures_mesh": -0.64, "parting_C1–H2_Å": 1.11, "bonded": "O to 1 Cu"}, "top": {"eV_against_the_top_on_the_structures_mesh": 0.0, "parting_C1–H2_Å": 1.57, "bonded": "C to 1 Cu; H to 1 Cu; O to 1 Cu"}, "after": {"eV_against_the_top_on_the_structures_mesh": -0.48, "parting_C1–H2_Å": 2.93, "bonded": "C to 2 Cu; H to 3 Cu; O to 1 Cu"}}, "at_the_top": {"bonds_to_the_slab_Å": {"C1–Cu(s)": [1.99], "H2–Cu(s)": [1.68], "O4–Cu(s)": [2.14]}, "own_bonds_Å": {"C1–H3": 1.11, "C1–O4": 1.24}, "bader_charge_e": -0.43, "bader_charges_e": {"C1": 0.69, "H2": -0.12, "H3": 0.08, "O4": -1.08}, "work_function_eV": {"clean": 5.02, "with_it": 4.81}, "d_band_centre_of_the_bonded_atoms_when_clean_eV": -2.44, "largest_move_of_a_slab_atom_Å": 0.1, "wavenumbers_cm-1": "913i 86 129 202 232 437 728 810 1164 1213 1458 2868", "structure_Å": "C1 0.00 0.00 1.92; H2 -1.37 -0.17 1.17; H3 -0.17 0.68 2.78; O4 0.60 -1.07 2.08; Cu(s) -0.38 0.63 0.07; Cu(s) 0.91 -1.71 0.07"}}, "notes": ["In RPBE the reactant lies above the free molecule at this structure, so that method's rates here mean little.", "No barrier was sought between the gas and its adsorbed state."], "run_times": ["a search for a fragment's poses with the learned potential PET-MAD (68 atoms): 155 s on 16 vCPUs (AMD EPYC).", "a search for a step's saddles with the learned potential PET-MAD (68 atoms): 1,079 s on 16 vCPUs (Intel Xeon).", "rev-vdW-DF2 search for a saddle and its ends in our DFT code, with the learned potential PET-MAD choosing the steps (68 atoms): 466 s on 16 vCPUs (AMD EPYC).", "rev-vdW-DF2 relaxation of a slab in our DFT code (64 atoms): 33 s on 16 vCPUs (AMD EPYC).", "rev-vdW-DF2 single point on a slab in our DFT code, with a search for lower electronic states, 3 runs (64 to 68 atoms): 61 to 351 s each on 16 vCPUs (AMD EPYC, Intel Xeon).", "r²SCAN+rVV10 single point on a slab in our DFT code, with a search for lower electronic states, 2 runs (64 to 68 atoms): 156 to 180 s each on 16 vCPUs (AMD EPYC).", "optB88-vdW single point on a slab in our DFT code, with a search for lower electronic states, 2 runs (64 to 68 atoms): 51 to 84 s each on 16 vCPUs (AMD EPYC).", "RPBE single point on a slab in our DFT code, with a search for lower electronic states, 2 runs (64 to 68 atoms): 42 to 74 s each on 16 vCPUs (AMD EPYC).", "searches for saddles and their ends with a learned potential, and not DFT (68 atoms): 21 s on one shared H100.", "rev-vdW-DF2 force constants of an adsorbate by finite differences in our DFT code (68 atoms): 309 s on 16 vCPUs (AMD EPYC)."]}